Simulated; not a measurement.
{"series": "Permittivity and gap: anatase TiO₂ with n times 1 Be for Ti and 2 Sb for Ti, in the lowest arrangement found, stress-free", "what_changes": "the share", "about": "These values are gathered from the members' own records, and the series may have further members that aren't given here. A pair of members is compared in the methods that have both. The methods disagree on it if two put it in opposite orders, each by more than any stated margin, and it's otherwise too close to tell if one is within that margin. Signs are counted likewise. A percentage is null where the mean size is within the margin. Agreement between methods doesn't show that they're right.", "quantities": [{"quantity": "1000 over the mean static permittivity", "methods_and_checks": [{"for": ["n = 0"], "about": "DFT in VASP at 0 K, in small ordered cells, from structures that the learned potential PET-MAD proposed. Each functional has its own relaxations. A ferroelectric cell's permittivity is that of one frozen domain. So a dopant or strain that makes it more polar can lower it here, and yet raise it at room temperature, by bringing the Curie point nearer. No such permittivity has a check against measurements. Of the checks against measurements that bear on such cells, r²SCAN+rVV10 passed 1 and missed 2, as the members' records say."}, {"for": ["n = 1 in 16 formula units, Ti₁₃BeSb₂O₃₂", "n = 1 in 8 formula units, Ti₅BeSb₂O₁₆"], "about": "DFT in VASP at 0 K, in small ordered cells, from structures that the learned potential PET-MAD proposed. Each functional has its own relaxations. A ferroelectric cell's permittivity is that of one frozen domain. So a dopant or strain that makes it more polar can lower it here, and yet raise it at room temperature, by bringing the Curie point nearer. No such permittivity has a check against measurements. Of the checks against measurements that bear on such cells, r²SCAN+rVV10 passed 1 and missed 3, as the members' records say. It missed the check of changes with doping and alloying. A doped cell is one arrangement in one shape of cell, either of which can decide the sign of a change."}], "members": [{"member": "n = 0", "r²SCAN+rVV10": 21.0, "PBEsol": 19.3, "LDA": 22.4}, {"member": "n = 1 in 16 formula units, Ti₁₃BeSb₂O₃₂", "note": "By formal charges, its ions' shifts give a polarisation in µC/cm² of 7.9 in r²SCAN+rVV10, 7.8 in PBEsol and 7.7 in the LDA. Its own record lists a doubt.", "r²SCAN+rVV10": 27.1, "PBEsol": 24.3, "LDA": 29.5}, {"member": "n = 1 in 8 formula units, Ti₅BeSb₂O₁₆", "note": "By formal charges, its ions' shifts give a polarisation in µC/cm² of 15.4 in r²SCAN+rVV10, 15.3 in PBEsol and 15.1 in the LDA.", "r²SCAN+rVV10": 38.2, "PBEsol": 34.2, "LDA": 41.7}], "agreement": {"margin": 0.5, "all methods": {"on_each_member's_sign": {"agree": 3, "disagree": 0}, "on_each_pair's_order": {"agree": 3, "disagree": 0}}, "PBEsol against r²SCAN+rVV10": {"on_each_member's_sign": {"agree": 3, "disagree": 0}, "on_each_pair's_order": {"agree": 3, "disagree": 0}, "mean_difference": -2.83, "mean_absolute_difference_as_percent_of_the_mean_size": 9.8, "mean_absolute_difference_in_changes_between_members_as_percent_of_their_mean_size": 13.4}, "LDA against r²SCAN+rVV10": {"on_each_member's_sign": {"agree": 3, "disagree": 0}, "on_each_pair's_order": {"agree": 3, "disagree": 0}, "mean_difference": 2.43, "mean_absolute_difference_as_percent_of_the_mean_size": 8.5, "mean_absolute_difference_in_changes_between_members_as_percent_of_their_mean_size": 12.2}}}, {"quantity": "the permittivity between fields of ±1 MV/cm along the most polarisable axis", "methods_and_checks": [{"for": ["n = 0"], "about": "DFT in VASP at 0 K, in small ordered cells, from structures that the learned potential PET-MAD proposed. Each functional has its own relaxations. Of the checks against measurements that bear on such cells, r²SCAN+rVV10 passed none and missed 1, as the members' records say."}, {"for": ["n = 1 in 16 formula units, Ti₁₃BeSb₂O₃₂", "n = 1 in 8 formula units, Ti₅BeSb₂O₁₆"], "about": "DFT in VASP at 0 K, in small ordered cells, from structures that the learned potential PET-MAD proposed. Each functional has its own relaxations. Of the checks against measurements that bear on such cells, r²SCAN+rVV10 passed none and missed 1, as the members' records say. A doped cell is one arrangement in one shape of cell, either of which can decide the sign of a change."}], "members": [{"member": "n = 0", "r²SCAN+rVV10": 57.3, "PBEsol": 62.6, "LDA": 53.1}, {"member": "n = 1 in 16 formula units, Ti₁₃BeSb₂O₃₂", "note": "Its own record lists a doubt.", "r²SCAN+rVV10": 48.6, "PBEsol": 55.0, "LDA": 43.3}, {"member": "n = 1 in 8 formula units, Ti₅BeSb₂O₁₆", "r²SCAN+rVV10": 38.8, "PBEsol": 45.1, "LDA": 33.9}], "agreement": {"margin": 1.6, "all methods": {"on_each_member's_sign": {"agree": 3, "disagree": 0}, "on_each_pair's_order": {"agree": 3, "disagree": 0}}, "PBEsol against r²SCAN+rVV10": {"on_each_member's_sign": {"agree": 3, "disagree": 0}, "on_each_pair's_order": {"agree": 3, "disagree": 0}, "mean_difference": 6.0, "mean_absolute_difference_as_percent_of_the_mean_size": 12.4, "mean_absolute_difference_in_changes_between_members_as_percent_of_their_mean_size": 5.9}, "LDA against r²SCAN+rVV10": {"on_each_member's_sign": {"agree": 3, "disagree": 0}, "on_each_pair's_order": {"agree": 3, "disagree": 0}, "mean_difference": -4.8, "mean_absolute_difference_as_percent_of_the_mean_size": 10.0, "mean_absolute_difference_in_changes_between_members_as_percent_of_their_mean_size": 5.9}}}, {"quantity": "the gap, in eV", "methods_and_checks": [{"for": ["n = 0"], "about": "DFT in VASP at 0 K, in small ordered cells, from structures that the learned potential PET-MAD proposed. Each functional has its own relaxations, but for the hybrids and any G₀W₀, which are on the r²SCAN+rVV10 structures. Of the checks against measurements that bear on such cells, HSE06 passed 1 and missed none, as the members' records say."}, {"for": ["n = 1 in 16 formula units, Ti₁₃BeSb₂O₃₂", "n = 1 in 8 formula units, Ti₅BeSb₂O₁₆"], "about": "DFT in VASP at 0 K, in small ordered cells, from structures that the learned potential PET-MAD proposed. Each functional has its own relaxations, but for the hybrids and any G₀W₀, which are on the r²SCAN+rVV10 structures. Of the checks against measurements that bear on such cells, HSE06 passed 1 and missed none, as the members' records say. A doped cell is one arrangement in one shape of cell, either of which can decide the sign of a change."}], "members": [{"member": "n = 0", "r²SCAN+rVV10": 2.55, "PBEsol": 2.14, "LDA": 2.11, "HSE06": 3.69, "dielectric-dependent hybrid": 3.5, "G₀W₀": 3.91}, {"member": "n = 1 in 16 formula units, Ti₁₃BeSb₂O₃₂", "note": "Its own record lists a doubt.", "r²SCAN+rVV10": 2.75, "PBEsol": 2.36, "LDA": 2.34, "HSE06": 3.93, "dielectric-dependent hybrid": 3.91}, {"member": "n = 1 in 8 formula units, Ti₅BeSb₂O₁₆", "r²SCAN+rVV10": 2.66, "PBEsol": 2.31, "LDA": 2.26, "HSE06": 3.84, "dielectric-dependent hybrid": 4.02}], "agreement": {"margin": 0.02, "all methods": {"on_each_member's_sign": {"agree": 3, "disagree": 0}, "on_each_pair's_order": {"agree": 2, "disagree": 1}}, "PBEsol against r²SCAN+rVV10": {"on_each_member's_sign": {"agree": 3, "disagree": 0}, "on_each_pair's_order": {"agree": 3, "disagree": 0}, "mean_difference": -0.383, "mean_absolute_difference_as_percent_of_the_mean_size": 14.4, "mean_absolute_difference_in_changes_between_members_as_percent_of_their_mean_size": 30.0}, "LDA against r²SCAN+rVV10": {"on_each_member's_sign": {"agree": 3, "disagree": 0}, "on_each_pair's_order": {"agree": 3, "disagree": 0}, "mean_difference": -0.417, "mean_absolute_difference_as_percent_of_the_mean_size": 15.7, "mean_absolute_difference_in_changes_between_members_as_percent_of_their_mean_size": 20.0}, "HSE06 against r²SCAN+rVV10": {"on_each_member's_sign": {"agree": 3, "disagree": 0}, "on_each_pair's_order": {"agree": 3, "disagree": 0}, "mean_difference": 1.17, "mean_absolute_difference_as_percent_of_the_mean_size": 44.0, "mean_absolute_difference_in_changes_between_members_as_percent_of_their_mean_size": 20.0}, "dielectric-dependent hybrid against r²SCAN+rVV10": {"on_each_member's_sign": {"agree": 3, "disagree": 0}, "on_each_pair's_order": {"agree": 2, "disagree": 1}, "mean_difference": 1.16, "mean_absolute_difference_as_percent_of_the_mean_size": 43.6, "mean_absolute_difference_in_changes_between_members_as_percent_of_their_mean_size": 205.0}}}]}